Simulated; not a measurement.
{"material": "amorphous P₂Si₂O₉ on 4H-SiC", "family": "amorphous insulators on GaN and silicon carbide", "design": {"channel": "4H-SiC", "host": "P", "guest": "Si", "share": 0.5, "nitrogen": 0}, "what": "one cell of amorphous P₂Si₂O₉", "formula": "O81P18Si18", "method": "Quenched from the melt with the learned potential PET-MAD, which also gave the vibrations, and relaxed with its cell in r²SCAN (our DFT code). The gap with vibrations is from one snapshot, so its difference from the gap at rest is noisy. A gap is at Γ. It passes over one filled level for every 20 anions, and up to as many empty ones that are spread over fewer than ten atoms. The optical permittivity is from r²SCAN in VASP.", "check_against_measurements": {"summary": "Barriers for holes were compared with 18 photoemission values from three groups, mostly of simple oxides on GaN. A change of insulator within one group's values was 0.63 eV off, against 1.03 eV for predicting no change, but among the metal oxides alone it was hardly better than predicting no change. Barriers for electrons failed the same check (1.6 eV off, no better than no change), and oxynitrides, the interface's own dipole and the other properties are unchecked.", "properties": {"barrier for holes": {"bar": "missed, with an error in a change of 0.63 eV, where 0.5 was allowed and predicting no change gives 1.03", "least_change_taken_as_resolved": "0.65 eV"}}, "failed": {"barrier for electrons": "an error in a change of 1.63 eV, against a bar of 0.50 and 1.60 for predicting no change"}}, "known_limit": "Against 12 measured cases on GaN and SiC, ten of this method's conduction edges were within about 0.8 eV, as often high as low. MgO's was about 3 eV too low, and that of an oxide of Al and Ti 1.5 eV too high. So a change in the barrier for electrons between insulators was no better than predicting none.", "caveats": ["By our own rule, a cell is partly crystallised if its cations' strongest Bragg peak is over half a perfect crystal's. Glassy ones have 0.15 to 0.4 of it, and some lie between.", "The hybrid's gaps of these glasses can miss those of real films by about 2 eV either way. Silica's is 9.9 eV against a measured 8.9 (Afanas'ev and Stesmans, 2000), and MgO's barriers on GaN are 2.3 eV for holes and 0.1 for electrons, against a measured 1.2 and 2.8 (Supardan and colleagues, 2019)."], "quench_ps": 13.8, "partly_crystallised": false, "density_g_cm3": 1.865, "optical_permittivity_zz": 1.922, "gap_ev": {"r2scan": 5.113, "hse06": 6.215, "dielectric_dependent_pbe0": 9.853, "dielectric_dependent_pbe0_with_vibrations": 9.462}, "cations": {"P": {"anions_around": 4.0, "median_bond_angstrom": 1.573}, "Si": {"anions_around": 4.0, "median_bond_angstrom": 1.618}}, "largest_force_left_ev_angstrom": 0.033, "structure_from_learned_potential": {"lattice_angstrom": [[12.809, 0.0, 0.0], [0.0, 12.809, 0.0], [0.0, 0.0, 12.809]], "sites_fractional": [["O", 0.8662, 0.0434, 0.7198], ["O", 0.4318, 0.5879, 0.5899], ["O", 0.5858, 0.8564, 0.6504], ["O", 0.5502, 0.3045, 0.4076], ["Si", 0.8214, 0.8674, 0.9722], ["Si", 0.3908, 0.0811, 0.8362], ["P", 0.7804, 0.7408, 0.325], ["Si", 0.42, 0.6772, 0.3384], ["O", 0.9497, 0.5749, 0.2343], ["O", 0.6508, 0.7175, 0.7837], ["O", 0.8833, 0.9125, 0.8699], ["Si", 0.2027, 0.0242, 0.9261], ["O", 0.5267, 0.8913, 0.266], ["O", 0.8755, 0.76, 0.0101], ["P", 0.8113, 0.259, 0.9615], ["Si", 0.6899, 0.2085, 0.1447], ["P", 0.2434, 0.7844, 0.6061], ["O", 0.2172, 0.4609, 0.7809], ["O", 0.7175, 0.718, 0.5814], ["P", 0.5806, 0.952, 0.5756], ["O", 0.1413, 0.4019, 0.3919], ["P", 0.7891, 0.6341, 0.5256], ["O", 0.0976, 0.0722, 0.9735], ["P", 0.4157, 0.362, 0.9183], ["O", 0.2013, 0.1419, 0.401], ["O", 0.4556, 0.2968, 0.0146], ["P", 0.2459, 0.4075, 0.4327], ["O", 0.7287, 0.6401, 0.9622], ["O", 0.3319, 0.4658, 0.1459], ["O", 0.4271, 0.1443, 0.7273], ["O", 0.3337, 0.6402, 0.4237], ["O", 0.8915, 0.785, 0.3603], ["O", 0.7489, 0.2889, 0.0661], ["P", 0.0469, 0.897, 0.6111], ["O", 0.3476, 0.7862, 0.9095], ["O", 0.2915, 0.3411, 0.9241], ["O", 0.3935, 0.9582, 0.8074], ["O", 0.4634, 0.0007, 0.6021], ["O", 0.6529, 0.457, 0.3331], ["Si", 0.2945, 0.048, 0.1333], ["Si", 0.6529, 0.7277, 0.9105], ["Si", 0.4747, 0.1736, 0.0379], ["O", 0.1013, 0.3784, 0.9217], ["O", 0.0966, 0.9981, 0.6046], ["O", 0.5515, 0.9083, 0.4679], ["O", 0.0658, 0.249, 0.0763], ["O", 0.2922, 0.8448, 0.5235], ["O", 0.2273, 0.5164, 0.974], ["Si", 0.401, 0.4614, 0.25], ["O", 0.661, 0.0306, 0.5867], ["Si", 0.023, 0.3529, 0.02], ["P", 0.5983, 0.3631, 0.3039], ["O", 0.3374, 0.9641, 0.2166], ["O", 0.7016, 0.8419, 0.9395], ["O", 0.2713, 0.1122, 0.8622], ["O", 0.0186, 0.444, 0.1042], ["O", 0.973, 0.8736, 0.7069], ["O", 0.0716, 0.6337, 0.0846], ["Si", 0.4248, 0.7482, 0.0009], ["P", 0.9889, 0.5651, 0.1265], ["O", 0.4642, 0.3376, 0.8192], ["Si", 0.4159, 0.8654, 0.2085], ["O", 0.3704, 0.6483, 0.0555], ["Si", 0.8587, 0.0712, 0.0924], ["O", 0.5782, 0.107, 0.3801], ["O", 0.366, 0.7649, 0.2664], ["O", 0.896, 0.6371, 0.8554], ["O", 0.7054, 0.8309, 0.3654], ["Si", 0.307, 0.8649, 0.8226], ["O", 0.1964, 0.9211, 0.8525], ["O", 0.1826, 0.1001, 0.1607], ["O", 0.7654, 0.7167, 0.2159], ["Si", 0.3363, 0.5305, 0.0369], ["P", 0.8725, 0.9353, 0.7507], ["O", 0.3838, 0.1361, 0.1164], ["O", 0.7822, 0.5294, 0.5652], ["P", 0.3322, 0.5944, 0.537], ["O", 0.2442, 0.6611, 0.5931], ["O", 0.8553, 0.1456, 0.9881], ["O", 0.9098, 0.331, 0.9658], ["O", 0.7716, 0.1169, 0.1727], ["O", 0.4493, 0.5739, 0.273], ["Si", 0.6873, 0.7839, 0.6854], ["P", 0.206, 0.4291, 0.8888], ["O", 0.9755, 0.0758, 0.1397], ["P", 0.2883, 0.1869, 0.4552], ["P", 0.9707, 0.7548, 0.4512], ["P", 0.4306, 0.1151, 0.6135], ["O", 0.2935, 0.7985, 0.7165], ["O", 0.5863, 0.1596, 0.0928], ["O", 0.6591, 0.2738, 0.2495], ["O", 0.3369, 0.4191, 0.3514], ["P", 0.5158, 0.1895, 0.4247], ["O", 0.8855, 0.5688, 0.0466], ["O", 0.2776, 0.9881, 0.0226], ["Si", 0.579, 0.8378, 0.3669], ["O", 0.7827, 0.8609, 0.7124], ["O", 0.1225, 0.7993, 0.6267], ["O", 0.5268, 0.7245, 0.386], ["O", 0.5042, 0.1896, 0.5523], ["O", 0.4394, 0.8383, 0.0877], ["P", 0.8538, 0.6476, 0.9606], ["O", 0.396, 0.1817, 0.3909], ["O", 0.0706, 0.7124, 0.4212], ["O", 0.829, 0.9536, 0.0621], ["O", 0.426, 0.4765, 0.9613], ["O", 0.2703, 0.4874, 0.5226], ["O", 0.321, 0.127, 0.5631], ["O", 0.7481, 0.2645, 0.8681], ["Si", 0.0801, 0.1257, 0.0897], ["O", 0.2841, 0.3026, 0.4949], ["O", 0.9031, 0.6857, 0.5297], ["O", 0.7595, 0.6481, 0.4052], ["O", 0.9777, 0.8642, 0.5125], ["O", 0.4963, 0.3765, 0.2357], ["O", 0.5364, 0.7161, 0.9538], ["O", 0.4702, 0.1105, 0.9278]]}, "structure_after_r2scan": {"lattice_angstrom": [[12.387, 0.448, -0.322], [0.448, 13.087, 0.019], [-0.322, 0.019, 12.984]], "sites_fractional": [["O", 0.8497, 0.0303, 0.7269], ["O", 0.4322, 0.5355, 0.5475], ["O", 0.5872, 0.846, 0.6422], ["O", 0.5609, 0.3013, 0.4211], ["Si", 0.8226, 0.8784, 0.9705], ["Si", 0.4163, 0.078, 0.8347], ["P", 0.7789, 0.7158, 0.3374], ["Si", 0.4107, 0.6745, 0.3323], ["O", 0.9434, 0.5539, 0.2787], ["O", 0.6625, 0.7131, 0.7833], ["O", 0.8943, 0.8984, 0.8708], ["Si", 0.2157, 0.0346, 0.901], ["O", 0.5256, 0.8745, 0.2623], ["O", 0.8827, 0.7837, 0.0363], ["P", 0.778, 0.2926, 0.9694], ["Si", 0.6907, 0.2281, 0.1546], ["P", 0.2624, 0.7846, 0.6004], ["O", 0.1503, 0.492, 0.7854], ["O", 0.7302, 0.7032, 0.5879], ["P", 0.5814, 0.9381, 0.5647], ["O", 0.1156, 0.3946, 0.3844], ["P", 0.8019, 0.6143, 0.5362], ["O", 0.1053, 0.0892, 0.9397], ["P", 0.3723, 0.3525, 0.9086], ["O", 0.204, 0.1597, 0.4162], ["O", 0.4076, 0.2831, 0.0051], ["P", 0.2234, 0.4175, 0.418], ["O", 0.7664, 0.6513, 0.9611], ["O", 0.3345, 0.4694, 0.1316], ["O", 0.4656, 0.1324, 0.7317], ["O", 0.3218, 0.6503, 0.415], ["O", 0.8953, 0.7542, 0.3692], ["O", 0.7385, 0.3146, 0.083], ["P", 0.0465, 0.8865, 0.6092], ["O", 0.3616, 0.7864, 0.8977], ["O", 0.2439, 0.3619, 0.9173], ["O", 0.4214, 0.956, 0.8099], ["O", 0.4676, 0.0043, 0.5921], ["O", 0.6435, 0.457, 0.3501], ["Si", 0.2992, 0.044, 0.1155], ["Si", 0.6715, 0.7278, 0.9081], ["Si", 0.4708, 0.1742, 0.0373], ["O", 0.0606, 0.4321, 0.946], ["O", 0.08, 0.9868, 0.5856], ["O", 0.5377, 0.8977, 0.4611], ["O", 0.0583, 0.2575, 0.0473], ["O", 0.2941, 0.8396, 0.5112], ["O", 0.214, 0.5444, 0.9671], ["Si", 0.3879, 0.4638, 0.246], ["O", 0.6731, 0.0005, 0.57], ["Si", 0.9968, 0.3692, 0.0286], ["P", 0.5963, 0.3635, 0.3203], ["O", 0.3309, 0.9543, 0.1979], ["O", 0.7044, 0.8449, 0.9298], ["O", 0.29, 0.1155, 0.8446], ["O", 0.9819, 0.4264, 0.1354], ["O", 0.9852, 0.8723, 0.7114], ["O", 0.1053, 0.5712, 0.1598], ["Si", 0.4382, 0.7391, 0.9924], ["P", 0.9957, 0.5425, 0.1803], ["O", 0.4103, 0.3146, 0.8112], ["Si", 0.4132, 0.8536, 0.1978], ["O", 0.3864, 0.6392, 0.0366], ["Si", 0.8494, 0.0912, 0.0703], ["O", 0.5908, 0.1079, 0.3811], ["O", 0.3583, 0.7612, 0.2534], ["O", 0.9629, 0.6523, 0.9116], ["O", 0.7044, 0.8079, 0.3813], ["Si", 0.3297, 0.8711, 0.811], ["O", 0.2134, 0.9343, 0.8269], ["O", 0.1847, 0.1064, 0.1324], ["O", 0.7516, 0.6966, 0.2302], ["Si", 0.3335, 0.5323, 0.0241], ["P", 0.8751, 0.9239, 0.7535], ["O", 0.3961, 0.12, 0.1156], ["O", 0.7987, 0.5141, 0.5806], ["P", 0.3278, 0.5858, 0.5162], ["O", 0.2766, 0.6627, 0.5977], ["O", 0.8231, 0.1753, 0.9768], ["O", 0.8807, 0.3542, 0.9664], ["O", 0.7807, 0.1331, 0.1667], ["O", 0.4387, 0.5695, 0.273], ["Si", 0.6959, 0.7738, 0.6846], ["P", 0.1619, 0.4637, 0.8932], ["O", 0.9776, 0.083, 0.0968], ["P", 0.2944, 0.2073, 0.464], ["P", 0.9788, 0.7304, 0.4638], ["P", 0.4513, 0.1193, 0.617], ["O", 0.3264, 0.8095, 0.7029], ["O", 0.5827, 0.1902, 0.0987], ["O", 0.6666, 0.2794, 0.2652], ["O", 0.3062, 0.4331, 0.3333], ["P", 0.5302, 0.189, 0.4324], ["O", 0.9059, 0.6007, 0.0929], ["O", 0.2888, 0.9925, 0.002], ["Si", 0.5734, 0.8221, 0.368], ["O", 0.7929, 0.8453, 0.7132], ["O", 0.14, 0.7983, 0.6318], ["O", 0.5205, 0.7148, 0.3857], ["O", 0.5307, 0.1821, 0.5587], ["O", 0.4444, 0.8227, 0.0827], ["P", 0.8903, 0.6672, 0.9959], ["O", 0.4036, 0.1896, 0.4034], ["O", 0.0884, 0.6971, 0.4412], ["O", 0.8111, 0.9809, 0.0368], ["O", 0.4065, 0.4606, 0.9449], ["O", 0.2339, 0.5093, 0.4959], ["O", 0.3355, 0.1587, 0.5776], ["O", 0.6953, 0.3136, 0.8881], ["Si", 0.0806, 0.136, 0.0547], ["O", 0.2888, 0.3249, 0.4878], ["O", 0.9198, 0.658, 0.5378], ["O", 0.765, 0.6266, 0.4176], ["O", 0.9688, 0.8377, 0.5236], ["O", 0.4868, 0.3725, 0.2518], ["O", 0.5571, 0.7084, 0.9533], ["O", 0.4901, 0.1064, 0.9338]]}, "run_times": ["r²SCAN and HSE06 on the channel's crystal in our DFT code (8 atoms): 8 s on 16 vCPUs (Intel Xeon).", "melt, quench and vibrations of the glass with PET-MAD, 6 runs (117 atoms): 1,514 to 3,008 s each on 4 vCPUs (AMD EPYC, Intel Xeon).", "r²SCAN relaxation of the glass in our DFT code, 6 runs (117 atoms): 183 to 1,057 s each on 16 vCPUs (AMD EPYC).", "levels of the glass in our DFT code, once with HSE06 and twice with dielectric-dependent PBE0, 6 runs (117 atoms): 254 to 480 s each on 16 vCPUs (AMD EPYC).", "melt and quench of the insulator on the channel with PET-MAD, 10 runs (284 atoms): 768 to 2,045 s each on 16 vCPUs (AMD EPYC, Intel Xeon).", "r²SCAN relaxation of the stack in our DFT code, 10 runs (380 atoms): 212 to 652 s each on 16 vCPUs (AMD EPYC, Intel Xeon)."]}